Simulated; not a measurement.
{"formula": "Y3Co11B4", "space_group": "P6/mmm", "property": "phonon spectrum", "method": {"name": "harmonic phonons by finite displacements in r²SCAN", "program": "The DFT code for the forces and phonopy 4.13 for the interpolation, with our own scripts for the force constants and sums", "known_error": "Our tests against measurement had no spectrum whose electrons changed their state."}, "notes": ["Wavevectors q are in the reciprocal axes of the conventional cell.", "The remaining notes are on the crystal's structure and ground state.", "r²SCAN puts the magnetic metals Cr, Fe and Co too low in energy beside many of their compounds, so one that has been made can seem unstable, most of all where that element is among its competing phases.", "r²SCAN can give a metal moments that are too large, or that the real one lacks, and can choose the wrong order."], "caution": "Some of these results are doubtful; see the notes after them.", "values": {"has_imaginary_modes": null, "highest_frequency_cm-1": null, "mean_frequency_cm-1": null, "zero_point_energy_meV_per_atom": null, "vibrational_entropy_J_per_K_mol_atoms": null, "isochoric_heat_capacity_J_per_K_mol_atoms": null}, "structure": {"cell": {"a": 5.035, "c": 9.671}, "sites": [["Y", "1a", 0, 0, 0], ["Y", "2e", 0, 0, 0.3443], ["Co", "2c", "1/3", "2/3", 0], ["Co", "3g", 0.5, 0, 0.5], ["Co", "6i", 0.5, 0, 0.1996], ["B", "4h", "1/3", "2/3", 0.352]], "relaxed_in": "r²SCAN", "starting_structure": "a calculated one from the Open Quantum Materials Database"}, "ground_state": {"method": "r²SCAN", "program": "dft", "energy_above_hull_meV_per_atom": 46, "magnetic_order": "ferromagnetic", "kind_of_order_is_decided_in_this_method": false}, "notes_on_the_results": {"notes": ["Those differ slightly, which adds to the error of any difference between the runs, and can by itself fail a check.", "The spectrum isn't settled, since shifts of the atoms by about 0.003 Å changed the energy or the moments by more than harmonic forces allow.", "So the following numbers, which the forces give all the same, don't count as values. They may be far off, and show neither that the crystal is stable nor that it would distort. They were found by frozen waves at 8 distinct wavevectors, interpolated by phonopy from a superlattice that is at least 19 Å across. The lowest mode is 572i cm⁻¹ at q = (1/4, 1/4, 0).", "At Γ the optical modes are at 350i (×2), 83 (×2), 104 (×2), 125, 153 (×2), 161 (×2), 168 (×2), 175, 178 (×2), 190, 191, 195, 199 (×2), 202, 209, 211 (×2), 213, 221 (×2), 227, 228 (×2), 237 (×2), 278, 295, 296 (×2), 321, 359, 451 (×2), 474 (×2), 495 (×2), 542 (×2), 569, 613, 618 and 636 cm⁻¹. The whole spectrum's top is 653 cm⁻¹.", "On the zone's boundary, where a wave doubles the cell, the lowest mode at each point is 498i cm⁻¹ at L, 429i cm⁻¹ at M and 284i cm⁻¹ at A.", "With every imaginary mode, which is 4.5% of all, taken as a real one of the same size, the sums over the zone give a mean frequency of 276 cm⁻¹, a zero-point energy of 51.3 meV per atom, and at 298 K an entropy of 23.8 and a heat capacity of 21.1 J/(K·mol of atoms). The lowest gap in the spectrum runs from 362 to 417 cm⁻¹.", "The remaining notes are on the crystal's structure and ground state.", "The magnetic order is undecided, since the lowest states are too close to rank with confidence."]}, "run_times": {"this_property": ["r²SCAN single point (18 atoms, 256 k-points, spin-polarised): 1.8 min on 4 vCPUs (AMD EPYC).", "r²SCAN single point, 70 runs (spin-polarised): from 1.9 min (18 atoms, 256 k-points) to 38 min (72 atoms, 64 k-points) on 16 vCPUs (AMD EPYC), summing to 16 h.", "phonopy, phonon spectrum and thermal properties from given force constants (18 atoms): 2 s on 4 vCPUs (AMD EPYC).", "Together these used 264 vCPU-hours."]}}